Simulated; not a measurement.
{"material": "Fd-3m Pd₁₃Te₃(100) on P6₃/mmc PtSn(10-11)", "family": "joints between two conductors", "design": {"substrate": "PtSn", "film": "Pd13Te3", "fit": 1}, "method": "One abrupt interface between two stoichiometric slabs in vacuum, at 0 K, with the film strained to the substrate. Indices are on the axes of each space group's standard setting. Each crystal was relaxed beforehand in r²SCAN+rVV10 in VASP. The learned potential PET-MAD ranked its faces and endings, and with D3 chose the arrangement, and but for magnetic metals and some other magnets set the film's thinning and inner displacements and each slab's far face, which DFT holds as they are. r²SCAN+rVV10 in our DFT code (PAW, 480 eV, dipole correction) relaxed up to 6 Å on each side of the interface, and the same atoms of each slab alone, for up to three pairs of endings. The values are those of the pair with the highest work of separation less the cost of its two cuts, which is the potential's less what the bare slabs gain in DFT.", "check_against_measurements": {"summary": "The works were compared with published values for 30 pairs. The 6 pairs of solid elements, whose values rest on estimated surface energies, were 0.27 J/m² off (root mean square), but the 24 of a metal on a carbide, nitride or boride, mostly measured as liquid drops and then raised by 28% (the median by which the solid metals' calculated surface energies exceed their liquids' measured surface tensions), were 1.3 J/m² too high on average, and their differences hardly beat predicting none (1.15 against 1.26 J/m²). The work functions of 41 faces, nearly all of elements, were 0.31 eV off, and 0.11 eV too low on average. Works between other compounds, and the distance, are unchecked. About a fifth of the library was added after this comparison: most of its magnets, ordered alloys and semimetals, every crystal of over 24 atoms, and those with Pr, Nd or a noble gas.", "properties": {"work of separation": {"bar": "missed, with an error in a change of 1.18 J/m², against a bar of 0.45 and 1.44 for predicting no change", "least_change_taken_as_resolved": "1.45 J/m²"}, "contact potential": {"bar": "missed, with an error in a change of 0.41 eV, against a bar of 0.30 and 0.82 for predicting no change", "least_change_taken_as_resolved": "0.45 eV"}}}, "warnings": ["Only those faces of Pd₁₃Te₃ that have small cells were tried, so it may have one of lower energy.", "Nothing tests how far the two crystals would react in time, or whether this interface could be grown. Other faces, endings or oxygen contents can give very different values."], "caution": "Some of these results are doubtful; see the notes after them.", "substrate": {"formula": "PtSn", "space_group": "P6_3/mmc", "lattice_lengths_A": [4.128, 4.128, 5.466], "face": "(10-11)", "cells_in_the_ending": 1, "outer_planes_before_relaxing": "Pt, PtSn at 1.4 Å, Sn at 1.7 Å, Pt at 3.0 Å", "on_the_relaxed_bare_face": "each element's outermost atom lies at a depth of 0.0 Å for Pt and 0.8 Å for Sn", "bare_work_function_eV": 4.91}, "film": {"formula": "Pd13Te3", "space_group": "Fd-3m", "lattice_lengths_A": [12.745, 12.745, 12.745], "face": "(100)", "cells_in_the_ending": 1, "outer_planes_before_relaxing": "Pd₆Te, Pd at 0.3 Å, Pd₆Te₂ at 1.8 Å", "on_the_relaxed_bare_face": "each element's outermost atom lies at a depth of 0.0 Å for Te and 0.1 Å for Pd", "note": "The lattice lengths are the unstrained crystal's, and the bare levels the strained film's.", "bare_work_function_eV": 4.74}, "fit": "1 cell of Pd₁₃Te₃(100) on 3 of PtSn(10-11), with [01-1] along [1-10-1], in 80.9 Å² and 112 atoms; the film is strained by +2.5% and −2.8% in the plane and +0.3% along its normal", "values": {"work_of_separation_J_per_m2": 2.79, "shortest_distance_across_A": 2.61, "contact_potential_eV": -0.18}, "standard_errors": {"work_of_separation_J_per_m2": 0.03, "contact_potential_eV": 0.18}, "definitions": {"work_of_separation_J_per_m2": "The energy to part the interface into two relaxed slabs, with the film still strained.", "shortest_distance_across_A": "The shortest distance between an atom of the substrate and one of the film.", "contact_potential_eV": "The film's work function less the substrate's, on the bare faces that join.", "standard_errors": "Rough allowances for tied endings, a field in a slab, charge in r²SCAN's bands or a semimetal's gap on the k-mesh. They aren't statistical, and leave out the method's own error."}, "search": ["the learned potential PET-MAD, with D3's dispersion, relaxed 80 placings of 6 pairs of endings, and has a work of separation of 3.04 J/m² for this one", "PtSn ends, before relaxing and in one cell of its face, in Pt, PtSn at 1.4 Å, Sn at 1.7 Å, Pt at 3.0 Å", "Pd₁₃Te₃ ends, before relaxing and in one cell of its face, in Pd₆Te, Pd at 0.3 Å, Pd₆Te₂ at 1.8 Å"], "other_endings": ["in the same DFT with PtSn ending in PtSn, Sn at 0.5 Å, Pt at 1.7 Å, PtSn at 3.1 Å, which ranks 0.06 J/m² behind: contact potential +0.17 eV and work of separation 2.73 J/m², with a bare work function of 4.56 eV for PtSn and Pd–Sn nearest across (its joined cell's furthest atom, of Pd, moved 1.39 Å; less sure, for a rearranged joined cell)", "in the same DFT with Pd₁₃Te₃ ending in Pd₃Te, Pd₆Te at 1.6 Å, Pd at 1.8 Å (the cut goes through a plane of Pd₆Te₂, and leaves it partly filled, with Pd₃Te), which ranks 0.17 J/m² behind: contact potential −0.20 eV and work of separation 2.61 J/m², with a bare work function of 4.71 eV for Pd₁₃Te₃ and Pd–Pt nearest across (its joined cell's furthest atom, of Pd, moved 1.87 Å; less sure, for a rearranged joined cell)", "another pair of endings ties with the first, in this ranking or in the potential's alone, so its values could have come first"], "bonding": "shortest distance across 2.61 Å (Pd–Sn, the film's atom first); contacts within 1.17 times their covalent radii and 0.7 Å of both atoms' shortest: Pd–Sn 11.1 per nm² at 2.61–3.04 Å, Pd–Pt 28.4 per nm² at 2.65–3.21 Å, Te–Pt 2.5 per nm² at 2.76–2.82 Å", "structure": {"cell_A": [[-6.192, -6.532, 0.0], [6.192, -6.532, 0.0], [0.0, 0.0, 36.0]], "symbols": "Sn Pt Sn Pt Sn Pt Sn Pt Sn Pt Sn Pt Sn Pt Sn Pt Sn Pt Sn Pt Sn Pt Sn Pt Sn Pt Sn Pt Sn Pt Sn Pt Sn Pt Sn Pt Sn Pt Sn Pt Sn Pt Sn Pt Sn Pt Sn Pt Pd Pd Pd Pd Te Te Pd Pd Pd Pd Pd Pd Pd Pd Te Pd Pd Pd Pd Pd Te Te Pd Pd Pd Pd Pd Pd Pd Pd Te Pd Pd Pd Pd Pd Te Te Pd Pd Pd Pd Pd Pd Pd Pd Te Pd Pd Pd Pd Pd Te Te Pd Pd Pd Pd Pd Pd Pd Pd Te Pd", "substrate_atoms": 48, "positions_from_the_learned_potential_A": [[0.0, -5.2, 6.55], [-2.06, -3.42, 6.87], [0.0, -1.78, 6.99], [-2.07, -5.9, 8.19], [-2.06, -3.42, 9.51], [0.0, -1.6, 9.77], [0.0, -6.34, 9.98], [0.0, -3.91, 11.24], [0.01, -1.48, 12.49], [0.01, -6.19, 12.73], [-2.07, -4.44, 13.01], [4.09, -8.52, 14.2], [-0.02, -6.14, 15.46], [-2.1, -4.3, 15.72], [0.02, -2.39, 15.81], [-2.0, -6.66, 17.16], [4.13, -5.2, 6.55], [2.07, -3.42, 6.87], [-2.06, -8.31, 6.99], [2.06, -5.9, 8.19], [2.07, -3.42, 9.51], [-2.06, -8.13, 9.77], [4.13, -6.34, 9.98], [-2.06, -10.44, 11.24], [-2.07, -7.98, 12.46], [4.13, -6.23, 12.69], [2.08, -4.42, 12.96], [-4.08, -8.48, 14.21], [4.13, -6.04, 15.43], [2.12, -4.28, 15.62], [-1.97, -9.04, 15.93], [2.03, -6.54, 17.14], [-4.12, -5.2, 6.55], [0.01, -9.96, 6.87], [2.07, -8.31, 6.99], [-0.0, -12.43, 8.19], [0.0, -9.95, 9.51], [2.07, -8.13, 9.77], [-4.13, -6.34, 9.98], [2.06, -10.44, 11.24], [2.06, -8.0, 12.47], [-4.14, -6.2, 12.74], [-0.01, -10.99, 12.97], [-0.02, -8.53, 14.12], [-4.11, -6.08, 15.56], [0.0, -10.82, 15.66], [1.96, -8.96, 15.9], [-0.02, -13.04, 17.18], [2.94, -7.91, 29.45], [-0.62, -11.8, 29.44], [-0.44, -1.59, 29.25], [2.75, -5.06, 29.25], [-0.46, -8.15, 29.41], [-3.43, -5.02, 29.41], [-3.49, -8.27, 29.28], [-0.38, -4.92, 29.28], [-1.94, -6.59, 27.87], [1.16, -9.85, 27.94], [1.11, -6.75, 27.8], [-4.99, -6.44, 27.8], [-1.75, -9.86, 27.85], [-2.13, -3.32, 27.85], [1.15, -3.33, 28.09], [4.25, -6.59, 27.53], [2.51, -4.75, 26.4], [-0.2, -1.9, 26.4], [-0.39, -4.92, 26.24], [-3.49, -8.26, 26.24], [-0.36, -11.46, 26.24], [2.67, -8.25, 26.24], [-3.36, -5.05, 26.1], [-0.51, -8.13, 26.1], [1.15, -9.86, 24.77], [4.25, -6.59, 24.66], [-1.94, -3.18, 24.66], [-1.94, -10.01, 24.66], [-5.2, -6.59, 24.66], [1.32, -6.59, 24.66], [-1.94, -6.59, 24.66], [1.16, -3.33, 24.51], [-3.36, -8.11, 23.19], [-0.52, -5.07, 23.19], [-0.46, -8.14, 23.1], [-3.44, -4.99, 23.23], [-0.39, -1.68, 23.17], [2.7, -4.99, 23.16], [2.33, -8.6, 22.72], [-0.05, -11.18, 22.8], [4.24, -6.66, 21.66], [1.15, -3.31, 21.63], [-5.11, -6.78, 21.54], [1.34, -6.37, 21.38], [-1.73, -3.15, 21.49], [-2.14, -10.04, 21.48], [0.31, -8.99, 20.81], [-2.16, -6.41, 21.21], [2.11, -10.81, 20.81], [0.06, -7.18, 18.88], [-0.31, -11.53, 19.93], [2.68, -8.34, 19.74], [-0.39, -4.85, 20.07], [-3.56, -8.34, 20.01], [2.33, -4.49, 19.3], [-0.15, -1.84, 19.38], [-4.15, -8.62, 17.48], [-2.41, -4.21, 18.62], [-1.58, -9.41, 18.53], [4.11, -8.44, 17.29], [0.15, -4.38, 17.57], [-4.17, -6.15, 18.86], [4.07, -6.39, 18.96], [1.14, -10.07, 18.13]], "relaxed_positions_A": [[0.0, -5.2, 6.55], [-2.06, -3.42, 6.87], [0.0, -1.78, 6.99], [-2.07, -5.9, 8.19], [-2.06, -3.42, 9.51], [0.0, -1.6, 9.77], [0.0, -6.34, 9.98], [0.0, -3.91, 11.24], [0.01, -1.49, 12.5], [0.02, -6.2, 12.72], [-2.07, -4.44, 13.0], [4.1, -8.52, 14.22], [-0.02, -6.13, 15.45], [-2.09, -4.32, 15.72], [0.04, -2.39, 15.81], [-2.02, -6.69, 17.14], [4.13, -5.2, 6.55], [2.07, -3.42, 6.87], [-2.06, -8.31, 6.99], [2.06, -5.9, 8.19], [2.07, -3.42, 9.51], [-2.06, -8.13, 9.77], [4.13, -6.34, 9.98], [-2.06, -10.44, 11.24], [-2.07, -7.97, 12.45], [4.13, -6.23, 12.69], [2.08, -4.42, 12.95], [-4.05, -8.5, 14.2], [4.13, -6.03, 15.41], [2.11, -4.3, 15.62], [-1.97, -9.08, 15.96], [2.03, -6.55, 17.15], [-4.12, -5.2, 6.55], [0.01, -9.96, 6.87], [2.07, -8.31, 6.99], [-0.0, -12.43, 8.19], [0.0, -9.95, 9.51], [2.07, -8.13, 9.77], [-4.13, -6.34, 9.98], [2.06, -10.44, 11.24], [2.08, -8.0, 12.47], [-4.14, -6.2, 12.73], [-0.0, -10.99, 12.95], [-0.02, -8.52, 14.13], [-4.09, -6.08, 15.52], [0.04, -10.81, 15.64], [1.97, -8.97, 15.92], [-0.01, -13.02, 17.13], [2.93, -7.89, 29.47], [-0.63, -11.79, 29.46], [-0.45, -1.57, 29.27], [2.74, -5.05, 29.27], [-0.47, -8.14, 29.43], [-3.44, -5.01, 29.43], [-3.5, -8.25, 29.3], [-0.39, -4.91, 29.3], [-1.95, -6.58, 27.89], [1.15, -9.84, 27.96], [1.1, -6.73, 27.82], [-5.0, -6.42, 27.82], [-1.76, -9.85, 27.87], [-2.14, -3.3, 27.87], [1.14, -3.31, 28.11], [4.24, -6.58, 27.55], [2.5, -4.74, 26.42], [-0.21, -1.88, 26.41], [-0.4, -4.91, 26.26], [-3.5, -8.24, 26.26], [-0.37, -11.45, 26.26], [2.66, -8.24, 26.26], [-3.37, -5.04, 26.12], [-0.52, -8.11, 26.12], [1.14, -9.84, 24.79], [4.24, -6.58, 24.68], [-1.95, -3.16, 24.67], [-1.95, -9.99, 24.68], [-5.21, -6.58, 24.68], [1.31, -6.57, 24.68], [-1.95, -6.58, 24.68], [1.15, -3.31, 24.53], [-3.37, -8.1, 23.21], [-0.53, -5.06, 23.21], [-0.47, -8.14, 23.13], [-3.45, -4.97, 23.26], [-0.39, -1.67, 23.18], [2.69, -4.97, 23.16], [2.34, -8.54, 22.77], [-0.07, -11.18, 22.82], [4.22, -6.63, 21.68], [1.15, -3.32, 21.64], [-5.14, -6.79, 21.55], [1.3, -6.35, 21.36], [-1.73, -3.09, 21.48], [-2.14, -10.02, 21.46], [0.33, -8.99, 20.86], [-2.16, -6.42, 21.25], [2.14, -10.82, 20.82], [0.05, -7.18, 18.9], [-0.29, -11.52, 19.94], [2.68, -8.34, 19.72], [-0.45, -4.84, 20.07], [-3.55, -8.31, 20.04], [2.32, -4.5, 19.33], [-0.14, -1.84, 19.37], [-4.14, -8.68, 17.5], [-2.47, -4.23, 18.55], [-1.59, -9.37, 18.58], [4.14, -8.42, 17.28], [0.16, -4.4, 17.58], [-4.2, -6.17, 18.85], [4.07, -6.37, 18.99], [1.09, -10.03, 18.14]], "largest_force_eV_per_A": 0.023}, "notes_on_the_results": {"warnings": ["The joined cell has rearranged, moving an atom of Pd in Pd₁₃Te₃ by 2.4 Å, and another search could end elsewhere.", "In the joined cell, through much of the slab of Pd₁₃Te₃, some distances between neighbours have changed by about 0.6 Å beyond any strain, so it may no longer have the structure that is named."]}, "run_times": ["structure search with the learned potential PET-MAD and D3 (112 atoms): 362 s on 16 vCPUs (Intel Xeon).", "r²SCAN+rVV10 relaxation of a slab in our DFT code, 7 runs (48 to 112 atoms): 33 to 411 s each on 16 vCPUs (AMD EPYC).", "r²SCAN+rVV10 single point of a slab in our DFT code, 7 runs (48 to 112 atoms): 53 to 536 s each on 16 vCPUs (AMD EPYC, Intel Xeon)."]}